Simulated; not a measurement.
{"formula": "RbKSnSe3", "space_group": "P-1", "property": "spin–orbit splittings at the band edges", "method": {"name": "r²SCAN with spin–orbit coupling", "program": "dft", "known_error": "In our tests on 11 semiconductors with no atom heavier than tellurium, r²SCAN's split-off energies were typically 5% under the measured ones (in Carrier and Wei, arXiv:cond-mat/0403409), while its gaps are usually too narrow, and its spin splittings have had only one test against measurement (Sakano et al., arXiv:1205.3005)."}, "notes": ["The bands, and so the gap, were made self-consistent with spin–orbit coupling, with no atom moved.", "The crystal has an inversion, which with time reversal keeps every level twofold, so no band's spins are split.", "The remaining notes are on the crystal's structure and ground state.", "The gap in r²SCAN+rVV10 is typically 20 to 30% too narrow, by our tests."], "values": {"r²SCAN_gap_without_the_coupling_eV": 2.16, "r²SCAN_gap_with_the_coupling_eV": 2.11, "valence_top_at": "Γ", "conduction_bottom_at": "Γ", "valence_spin_splitting_meV": 0, "valence_spin_splitting_coefficient_α_eV_Å": 0, "conduction_spin_splitting_meV": 0, "conduction_spin_splitting_coefficient_α_eV_Å": 0}, "structure": {"cell": {"a": 6.997, "b": 7.727, "c": 8.654, "alpha": 75.77, "beta": 74.21, "gamma": 66.92}, "sites": [["Rb", "2i", 0.1409, 0.4703, 0.1874], ["K", "2i", 0.3999, 0.7939, 0.3864], ["Sn", "2i", 0.1487, 0.9339, 0.8072], ["Se", "2i", 0.1404, 0.1828, 0.5641], ["Se", "2i", 0.2324, 0.0429, 0.0378], ["Se", "2i", 0.3504, 0.5965, 0.7767]], "relaxed_in": "r²SCAN+rVV10", "starting_structure": "a calculated one from the Open Quantum Materials Database"}, "ground_state": {"method": "r²SCAN+rVV10", "program": "dft", "energy_above_hull_meV_per_atom": 2, "magnetic_order": "none"}, "notes_on_the_results": {"notes": ["Without the coupling, neither edge is a threefold level that lies clear of the other bands, so no split-off energy is given."]}, "run_times": {"this_property": ["r²SCAN single point (12 atoms, 36 k-points): 20 s on 4 vCPUs (Intel Xeon).", "r²SCAN single point (12 atoms, 120 k-points): 13 s on 16 vCPUs (Intel Xeon).", "r²SCAN single point with band energies (12 atoms, 36 k-points, bands at 92 k-points): 15 s on 16 vCPUs (Intel Xeon).", "r²SCAN single point with band energies (12 atoms, 36 k-points, bands at 7 k-points): 26 s on 4 vCPUs (Intel Xeon).", "r²SCAN+SOC single point with band energies (12 atoms, 36 k-points, with a search for the band edges over many further k-points): 29 s on 16 vCPUs (Intel Xeon).", "Together these used 18 vCPU-minutes."]}}